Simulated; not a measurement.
{"fragment": "cyclo[CH(O)CHCHCHCH]", "formula": "C5H5O", "face": "W(110)", "about": "Part of a network of reactions for the thermal atomic layer deposition of W on itself. The slab was cut from the crystal at rev-vdW-DF2's lattice (a = 3.172 Å), and is 6.7 Å thick, with its lowest 50% of atoms held. In rev-vdW-DF2's tests of this slab with Cl, CO and an adatom, a finer k-mesh than the energies' moved an energy of adsorption by up to 0.04 eV (2.1%), a wider cell (where the site was the same) by 0.010 eV (0.5%), and more held layers by 0.02 eV (0.8%), where the percentages are of those energies' mean size.", "method": "Plane-wave PAW DFT. rev-vdW-DF2 made the structures and vibrations, from starts that learned potentials proposed, and r²SCAN+rVV10, optB88-vdW and RPBE are single points on those structures. optB88-vdW is close kin to rev-vdW-DF2, so their agreement shows little, and RPBE has no dispersion, so it binds large fragments too weakly. A star marks what is adsorbed. Each fragment is alone in its cell on a clean face, where a film that grows is crowded and rough. Energies are electronic, with no zero-point energy unless they say so. The slab is W64, with its lowest 32 atoms held, in a cell of 1.14 nm² by 22.5 Å, with a dipole correction. Its k-mesh is 3×3 for structures and 3×3 for energies, which are extrapolated from a Gaussian smearing of 0.2 eV. Each energy had a search for lower electronic states. rev-vdW-DF2's also tested for a magnet, and the other methods have spin only where it found one. Free molecules and solids were relaxed in rev-vdW-DF2 too, in cells and meshes of their own, and each method has one cutoff for them and the slab. Atoms count as bonded within 1.22 times the sum of their covalent radii plus 0.1 Å, and hollows of different stacking aren't told apart. Wavenumbers are with the slab held still, so by the reduced mass the stretch of a bond to one of its atoms is too low, by up to about half where that atom is much the lighter.", "search": "The learned potential PET-MAD relaxed 112 starts, which were made by docking it at random sites. It then tried 96 changes to the lowest. Another learned potential relaxed 144 more starts. DFT relaxed 5 of the proposed structures.", "known_errors": ["Against 9 binding energies of H, O and small molecules on Ru, Rh and Ir, derived from measurements, the mean absolute error was 0.33 eV (29% of the mean size) in rev-vdW-DF2, 0.49 (43%) in r²SCAN+rVV10, 0.33 (29%) in optB88-vdW and 0.29 (25%) in RPBE. In rev-vdW-DF2, all of them were too strong. RPBE's error is mostly that of NH₃ and two alkanes, which it binds too weakly or not at all. In rev-vdW-DF2, 7 differences between them of over 0.2 eV (0.61 on average) were 25% off, and 100% had the right sign. So rev-vdW-DF2 missed our pass mark (0.2 eV and 25%, with differences under 50% off and 85% right in sign). Trends between faces are barely tested. No measured case had a halogen, a precursor or a large ligand, or was on Mo or a compound.", "A random 75 early fragments were searched again, about three times as hard and from another seed. In rev-vdW-DF2 that found a state over 0.1 eV lower (3% of a mean formation energy) in 6 of them, by at most 0.8 eV. The larger ones among them had had about 50 to 65 starts on PET-MAD, where later ones have 112."], "first_starts_that_became_something_else_on_PET-MAD": {"cyclo[C(O)CHCHCHCH]* + H*": 14, "CHCHCHCH* + CO* + H*": 8, "(Cp)* + O*": 3, "CHCHCHCHCO* + H*": 3, "others": 8}, "formation_energy_eV": {"reaction": "H2O(g) + 5 CH4(g) → cyclo[CH(O)CHCHCHCH]* + 8.5 H2(g)", "rev-vdW-DF2": 3.15, "r²SCAN+rVV10": 3.55, "optB88-vdW": 3.26, "RPBE": 5.41, "range": "2.26 eV, 59% of their mean size (0.40 eV without RPBE)", "signs": "agree"}, "in_rev-vdW-DF2": {"bonded": "O to 2 W; C to 2 W; C to 1 W (×2); C to 3 W", "bonds_to_the_slab_Å": {"O1–W(s)": [2.1, 2.13], "C4–W(s)": [2.37, 2.53], "C6–W(s)": [2.13], "C8–W(s)": [2.36, 2.55, 2.63], "C10–W(s)": [2.18]}, "own_bonds_Å": {"O1–C2": 1.47, "C2–C4": 1.53, "C4–C6": 1.49, "C6–C8": 1.51, "C2–C10": 1.52, "C8–C10": 1.49}, "bader_charge_e": -1.66, "bader_charges_e": {"O1": -1.08, "C2": 0.43, "C4": -0.32, "C6": -0.26, "C8": -0.34, "C10": -0.25}, "work_function_eV": {"clean": 5.02, "with_it": 4.34}, "d_band_centre_of_the_bonded_atoms_when_clean_eV": 0.0, "largest_move_of_a_slab_atom_Å": 0.13, "wavenumbers_cm-1": "115 148 207 290 335 391 453 501 561 592 667 690 753 792 832 860 892 908 929 951 1002 1023 1149 1166 1189 1242 1250 1264 2786 2913 3032 3045 3060", "poses_and_their_eV_above_it_on_the_structures_mesh": [["O to 2 W; C to 2 W; C to 1 W (×2); C to 3 W", 0.0], ["O to 1 W; C to 2 W (×2); C to 1 W (×2)", 0.17], ["O to 1 W; C to 1 W (×2); C to 2 W (×2)", 0.32], ["O to 3 W; C to 2 W (×3); C to 1 W", 0.47]], "structure_Å": "O1 0.00 0.00 1.69; C2 0.41 -1.16 2.50; H3 0.28 -0.84 3.55; C4 1.87 -1.47 2.16; H5 2.63 -0.88 2.68; C6 2.03 -2.94 2.19; H7 2.69 -3.45 2.91; C8 0.66 -3.49 1.90; H9 0.47 -4.53 2.28; C10 -0.35 -2.43 2.17; H11 -1.22 -2.68 2.79; W(s) -1.35 0.02 0.08; W(s) 1.44 -0.03 0.12; W(s) 2.36 -2.57 0.12; W(s) -0.50 -2.68 0.01; W(s) 0.51 -5.20 0.01"}, "run_times": ["a search for a fragment's poses with the learned potential PET-MAD (75 atoms): 372 s on 16 vCPUs (AMD EPYC).", "relaxations with a learned potential, and not DFT (75 atoms): 10 s on one shared H100.", "rev-vdW-DF2 relaxation of a slab, 6 runs (64 to 75 atoms): 78 to 509 s each on 16 vCPUs (AMD EPYC, Intel Xeon).", "rev-vdW-DF2 single point on a slab, with a search for lower electronic states, 3 runs (64 to 75 atoms): 35 to 426 s each on 16 vCPUs (AMD EPYC, Intel Xeon).", "r²SCAN+rVV10 single point on a slab, with a search for lower electronic states, 2 runs (64 to 75 atoms): 160 to 196 s each on 16 vCPUs (AMD EPYC, Intel Xeon).", "optB88-vdW single point on a slab, with a search for lower electronic states, 2 runs (64 to 75 atoms): 75 to 115 s each on 16 vCPUs (AMD EPYC, Intel Xeon).", "RPBE single point on a slab, with a search for lower electronic states, 2 runs (64 to 75 atoms): 36 to 60 s each on 16 vCPUs (AMD EPYC, Intel Xeon).", "rev-vdW-DF2 force constants of an adsorbate by finite differences in the DFT code, 2 runs (75 atoms): 855 to 876 s each on 16 vCPUs (AMD EPYC)."]}